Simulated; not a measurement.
{"formula": "YAuAl3", "space_group": "I4mm", "property": "surface energy and work function", "of": {"face": "(1 1 2)", "terminations": ["Au, with YAl2 at 0.64 Å beneath it as cut", "Al, with YAl2 at 0.51 Å beneath it as cut"]}, "method": {"name": "r²SCAN on a slab", "program": "dft", "known_error": "In our r²SCAN tests, work functions were 0.2 eV too low on average and up to 0.7 (37 faces of 16 crystals), and five elements' mean surface energies within 21% of measurement; compounds' are untested."}, "notes": ["The surface stress is rough: in our test on one face of a metal, it went from 0.8 to 1.9 N/m with the mesh and the thickness.", "The cut breaks 16.1 Y–Al (3.13 to 3.57 Å), 10.7 Al–Al (2.66 to 2.96 Å), 5.4 Au–Al (2.55 Å) and 5.4 Y–Au (3.29 Å) bonds per nm², for the two new faces together.", "The slab's two sides differ, so its energy and stress are their means, and any pair of numbers is in the order of the terminations.", "The slab is bare and stoichiometric. A learned potential (PET-OMat) chose its cut and starting positions, from which r²SCAN relaxed it, with its middle held. A reconstruction may have been missed, and no other thickness was tried.", "The values leave out spin–orbit coupling."], "structure": {"cell": {"a": 4.183, "c": 11.106}, "sites": [["Y", "2a", 0, 0, 0], ["Au", "2a", 0, 0, 0.371], ["Al", "2a", 0, 0, 0.5913], ["Al", "4b", 0, 0.5, 0.24]], "relaxed_in": "r²SCAN", "starting_structure": "a calculated one, made by putting other elements into a structure from the Materials Project or the Crystallography Open Database and relaxing it with the learned potential PET-OMat", "slab": {"atoms": 30, "thickness_A": 15.7, "surface_cell": {"a": 5.92, "b": 6.29, "gamma": 90.0}}}, "values": {"mean_surface_energy_J_per_m2": 1.22, "work_function_eV": [4.11, 4.17], "mean_tensile_surface_stress_averaged_over_directions_N_per_m": 1.5, "outer_atoms_move_out_from_slab_middle_A": [{"Au": -0.3}, {"Al": 0.05}]}, "ground_state": {"method": "r²SCAN", "program": "dft", "energy_above_hull_meV_per_atom": 0, "magnetic_order": "none"}, "run_times": {"this_property": ["The learned potential PET-OMat, first guess at the structure, which DFT may not use (5 atoms): 7 s on 4 vCPUs (AMD EPYC).", "The learned potential PET-OMat, screening and relaxations of candidate slabs, 3 runs (at most 112 atoms): from 25 s (1 face) to 2.3 min (12 faces) on 16 vCPUs, summing to 3.3 min.", "r²SCAN relaxation in a fixed cell, 5 runs (cell with vacuum): from 14 s (15 atoms, 81 k-points, 4 steps) to 78 s (20 atoms, 81 k-points, 5 steps) on 16 vCPUs, summing to 4.0 min.", "r²SCAN single point, 6 runs: from 25 s (10 atoms, 1,105 k-points) to 1.9 min (30 atoms, 90 k-points, cell with vacuum) on 16 vCPUs (Intel Xeon), summing to 7.0 min.", "r²SCAN single point, 4 runs: from 26 s (15 atoms, 169 k-points, cell with vacuum) to 56 s (5 atoms, 2,250 k-points) on 4 vCPUs (AMD EPYC), summing to 2.5 min.", "Together these used 4.0 vCPU-hours.", "These runs were for 5 cuts of its faces together."]}}